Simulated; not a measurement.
{"formula": "Cs2PtBr4Cl2", "space_group": "I4/mmm", "property": "refractive index and optical absorption", "method": {"name": "r²SCAN+rVV10 by independent particles, moved to HSE06's gap, without excitons, local fields, phonons or spin–orbit coupling", "program": "dft", "known_error": "In our tests on 54 crystals with direct gaps over 1.2 eV, it missed the refractive index measured below the gap by 3% on average, while Abbe numbers were about a quarter too high, and absorption near the edge was often only half the measured."}, "notes": ["If p, d or f levels of Pt form a band edge, spin–orbit coupling mixes them, which can brighten a weak or forbidden transition, though not one that parity forbids, and can shrink the spread between polarisations.", "The onsets share the error of HSE06's gap. We have no test on such crystals, and in our tests on nine compounds of Pd, Pt or Ir without moments, none an oxide, fluoride or chloride, HSE06 missed the measured gap by 0.3 eV on average, either way.", "Coordinates of k are in the reciprocal axes of the conventional cell.", "The remaining notes are on the crystal's structure and ground state.", "In our tests on compounds of Rh, Ir, Pd, Pt or Au with oxygen or a halogen, the gap in r²SCAN+rVV10 was typically 30 to 50% narrower than HSE06's, which may itself be too wide."], "values": {"refractive_index_at_long_wavelengths": 2.03, "electronic_permittivity": 4.1, "refractive_index_at_589_nm": 2.15, "refractive_index_at_589_nm_by_polarisation": {"across c": 2.22, "along c": 2.02}, "birefringence_at_long_wavelengths": 0.131, "birefringence_at_589_nm": 0.203, "abbe_number": null, "onset_of_direct_absorption_at_1_per_μm_eV": 2.99, "onset_above_band_gap_eV": 0.8, "onset_of_direct_absorption_at_10_per_μm_eV": 3.17, "direct_absorption_at_589_nm_per_μm": 0, "efficiency_of_an_ideal_solar_cell_0.5_μm_thick_by_direct_absorption_percent": 4.5}, "structure": {"cell": {"a": 7.323, "c": 10.646}, "sites": [["Cs", "4d", 0, 0.5, 0.25], ["Pt", "2a", 0, 0, 0], ["Br", "8h", 0.2402, 0.2402, 0], ["Cl", "4e", 0, 0, 0.2201]], "relaxed_in": "r²SCAN+rVV10", "starting_structure": "a calculated one from the Alexandria database"}, "ground_state": {"method": "r²SCAN+rVV10", "program": "dft", "energy_above_hull_meV_per_atom": 4, "magnetic_order": "none"}, "notes_on_the_results": {"notes": ["Every transition is moved up by 0.85 eV, which makes the least direct gap 2.38 eV, as in HSE06. The band gap in HSE06 is 2.18 eV, and without phonons nothing is absorbed between the two.", "The transition across r²SCAN+rVV10's least direct gap, at the zone-boundary point k = (0, 0, 1), is forbidden or nearly so: its Kane energy 2|p|²/m is under 0.01 eV. The first transition at that point whose mean Kane energy is 1 eV or more lies 0.64 eV higher.", "Direct absorption that is under 1 per μm, but can still matter in a thick piece, begins at the least direct gap of 2.38 eV.", "Some polarisation reaches 1 per μm at 2.94 eV, and at 3.16 eV all of them do, a spread of 0.22 eV. By axis, it is first reached at 2.94 eV across c and 3.16 eV along c.", "Up to 9 eV, the mean ε₂, smoothed by 0.1 eV, has peaks of 3.7 at 3.6 eV and 4.4 at 5.7 eV.", "The mean index rises by 0.1388 from 656 to 486 nm, for an Abbe number of 8.3, which doesn't count, since the crystal absorbs at or near those wavelengths.", "Sunlight (AM1.5G) offers 11.0 mA/cm² above the band gap of 2.18 eV, of which a film 500 nm thick on a mirror, with no reflection at its front, absorbs 2.7 by direct transitions. With only the radiative loss of a perfect absorber with that gap, a film's efficiency would be 4.5%."]}, "run_times": {"this_property": ["HSE06 single point with band energies (9 atoms, 75 k-points, bands at 6 k-points): 25 s on 16 vCPUs (Intel Xeon).", "r²SCAN+rVV10 single point with independent-particle optics (9 atoms, 75 k-points, 94 bands, k·p interpolation between the k-points): 30 s on 4 vCPUs (Intel Xeon).", "r²SCAN+rVV10 single point with independent-particle optics (9 atoms, 75 k-points, 1 k-point for the optics, 23 empty bands): 27 s on 4 vCPUs (Intel Xeon).", "Together these used 10 vCPU-minutes."]}}